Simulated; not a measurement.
{"formula": "Nb5Se8", "space_group": "C2/m", "property": "magnetic ground state among collinear orders", "method": {"name": "r²SCAN+rVV10", "program": "dft", "known_error": "On metals with no moment on V to Ni or in an f shell in our tests, it told rightly whether a magnet has a net moment or is an antiferromagnet in 4 of 7, gave moments to 7 of 18 that have no magnetic order, and made weak magnets' moments several times too large. Its competing phases and elements may have used one too. Put on one zero, their energies agreed within 0.13 meV per atom in nine of ten, but about one magnetic run in fifty ended in another state."}, "notes": ["The moments are spins alone, and a site's is that within a sphere whose radius is about 0.4 of its atom's shortest bond.", "A label such as Nb1 counts that element's sites, in the structure's order.", "r²SCAN+rVV10 can give a metal moments that are too large, or that the real one lacks, and can choose the wrong order."], "caution": "Some of these results are doubtful; see the notes after them.", "values": {"magnetic_order": "antiferromagnetic", "kind_of_order_is_decided_in_this_method": true, "net_moment_μB_per_formula_unit": 0.0, "site_moments_μB": {"Nb1": [0.88, -0.88]}, "list_of_orders": [{"order": "the ground state's order (spins opposed in all of the Nb1–Nb1 pairs at 3.44 Å, none at 6.03 Å and half at 13.43 Å)", "energy_meV_per_magnetic_atom": -69}, {"order": "spins opposed in all of the Nb1–Nb1 pairs at 3.44 Å, all at 6.03 Å and half at 13.43 Å", "energy_meV_per_magnetic_atom": -59}, {"order": "spins opposed in half of the Nb1–Nb1 pairs at 3.44 Å, none at 6.03 Å and 1/4 at 13.43 Å (0.7 μB on Nb)", "energy_meV_per_magnetic_atom": -31}, {"order": "parallel spins (0.7 μB on Nb)", "energy_meV_per_magnetic_atom": 0}]}, "structure": {"cell": {"a": 26.672, "b": 3.436, "c": 6.04, "beta": 102.4}, "sites": [["Nb", "2a", 0, 0, 0], ["Nb", "4i", 0.1287, 0, 0.1254], ["Nb", "4i", 0.3713, 0, 0.3601], ["Se", "4i", 0.0633, 0, 0.7319], ["Se", "4i", 0.1929, 0, 0.8613], ["Se", "4i", 0.3087, 0, 0.6409], ["Se", "4i", 0.4362, 0, 0.7545]], "relaxed_in": "r²SCAN+rVV10", "starting_structure": "a calculated one, made by putting other elements into a structure from the Materials Project or the Crystallography Open Database and relaxing it with the learned potential PET-OMat"}, "ground_state": {"method": "r²SCAN+rVV10", "program": "dft", "energy_above_hull_meV_per_atom": 36}, "notes_on_the_results": {"notes": ["By their coarse meshes of k-points, the list's energies can be several meV off.", "The crystal lies 36 meV per atom above another structure of this formula, one built by analogy with a form of Nb₄VSe₈, in space group P6_3/mmc.", "Spins are opposed in all of the Nb1–Nb1 pairs at 3.44 Å. The spins form alternating (110) layers, 3.4 Å apart.", "This is the lowest state found from eight collinear starts. The list's distances and energies, per magnetic atom, are from rougher runs with fewer k-points, on the structure relaxed from parallel spins. With the two compared states relaxed and with the full k-points, this state lies 74 meV per magnetic atom below parallel spins. The list leaves out further states, from +0.7 up. The atoms that count as magnetic here are 1/5 of the Nb."]}}